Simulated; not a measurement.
{"formula": "MgSiO3", "space_group": "P2_1/c", "property": "point defect", "of": {"defect": "P on Si's site", "site": ["Si", "4e", 0.0536, 0.1629, 0.825]}, "method": {"name": "HSE06 supercell at one k-point, with the atoms relaxed from where r²SCAN left them after a search in PBEsol, and corrected for its size, with r²SCAN's changes of energy in a larger supercell of 160 atoms", "program": "VASP 6.6.1, with our DFT code for the band gap and the permittivities, and pydefect 0.10.1 for the correction", "known_error": "Twenty donors' levels were 0.13 eV from measured ones on average, but the eight deeper than 0.1 eV were 0.3 off and the worst 1.2; those tests had no larger supercell and no relaxation in the hybrid."}, "notes": ["Only the nearest neighbours are listed, so longer bonds may be left out. An element's sites are numbered in the order in which the structure lists them.", "The remaining notes are on the crystal's structure and ground state.", "The gap in r²SCAN is typically 20 to 30% too narrow, by our tests."], "caution": "Some of these results are doubtful; see the notes after them.", "values": {"host_band_gap_eV": 6.73, "stable_charges": [1, -1], "transition_levels": [{"charges": "+1/-1", "above_valence_band_eV": 4.9, "below_conduction_band_eV": 1.84}]}, "structure": {"cell": {"a": 9.375, "b": 8.81, "c": 5.166, "beta": 103.28}, "sites": [["Mg", "4e", 0.2441, 0.0127, 0.4573], ["Mg", "4e", 0.2489, 0.6536, 0.4652], ["Si", "4e", 0.0536, 0.1629, 0.825], ["Si", "4e", 0.4567, 0.159, 0.2527], ["O", "4e", 0.1057, 0.193, 0.1543], ["O", "4e", 0.1239, 0.6604, 0.7474], ["O", "4e", 0.1344, 0.0176, 0.7447], ["O", "4e", 0.3665, 0.6604, 0.1797], ["O", "4e", 0.3769, 0.5009, 0.6979], ["O", "4e", 0.3938, 0.2185, 0.5115]], "relaxed_in": "r²SCAN", "starting_structure": "a measured one from the Crystallography Open Database"}, "ground_state": {"method": "r²SCAN", "program": "our DFT code", "energy_above_hull_meV_per_atom": 0, "magnetic_order": "none"}, "notes_on_the_results": {"notes": ["Charges from +1 to −1 were calculated, in a supercell of 80 atoms whose images lie 9.6 Å apart. There, at one mean-value k-point, away from Γ, VASP relaxed 32 defect structures with PBEsol, and then, with r²SCAN, the best at each charge that the defect held. A relaxation stops, often at its first step in the second functional, once it is predicted to gain under 4 meV more in the first or 8 meV in the second, and that gain is counted. One that runs out of steps may have up to 50 meV left. The size correction (after Kumagai and Oba) uses a static permittivity of 6.0 to 7.5 by axis. Each of two sites of Si had its own search through the charges. The numbers here are for the site Si1, on which the defect costs least in r²SCAN, to within 0.05 eV, at a charge of −1.", "VASP then relaxed the perfect cell and three of the defect's structures in HSE06, on the same lattice. The perfect cell's atoms moved by up to 0.01 Å, which gained 0.02 eV, and the defect's structures were given the same moves beforehand. The valence-band top is the perfect cell's highest level, moved by r²SCAN's step from its k-point to the true top. The gap of 6.73 eV is HSE06's by our DFT code on r²SCAN's structure, plus the 0.01 eV by which relaxing widened it at the cell's k-point.", "With r²SCAN, VASP also relaxed the states that are stable or nearly so in a larger supercell, of 160 atoms whose images lie 12.3 Å apart, and corrected them likewise. That changed their energies by −0.01 eV at +1, −0.06 eV at 0 and −0.13 eV at −1. HSE06 wasn't run in that cell, and its energies at those charges are given the same changes.", "As the Fermi level rises through the gap, the defect's charge goes from +1 to −1. (+1/−1) lies 4.90 eV above the valence-band top and 1.84 eV below the conduction-band bottom. It takes more than one electron at once (negative U), and there the charge 0 lies 0.62 eV higher.", "Counting from the valence-band top, the study from r²SCAN's energies, in HSE06's gap of 6.72 eV on r²SCAN's structure, has (+1/−1) at 4.88 eV.", "At a charge of +1, it has 4 O at 1.50 to 1.58 Å, where Si had 4 O at 1.59 to 1.68 Å. At a charge of −1, it has 3 O at 1.58 to 1.66 Å, where Si had 4 O at 1.59 to 1.68 Å (of which 1 O is now 2.61 Å away), and one O atom has moved 1.1 Å away from the defect's site.", "The defect's own relaxation in HSE06 gained 0.01 eV at +1, 0.01 eV at 0 and 0.02 eV at −1.", "The levels on the other site are only for information, and are from r²SCAN's energies in the first supercell, counted from HSE06's valence-band top. On Si2 it costs 0.31 eV less in mid-gap, and has (+1/0) at 5.17 eV; (0/−1) unsettled at 5.82 eV.", "HSE06 often makes so wide a gap too narrow, by a few tenths of an eV or, in the widest, by over 2 eV, so levels may lie further from one edge or both than is given, and one just inside the true gap may be missed."]}, "run_times": {"this_property": ["Our DFT code, r²SCAN single point (40 atoms, 24 k-points): 24 s on 4 vCPUs (Intel Xeon 6975P-C).", "Our DFT code, HSE06 single point with band energies (40 atoms, 16 k-points, bands at 4 k-points): 3.5 min on 16 vCPUs (AMD EPYC).", "Our DFT code, r²SCAN single point with band energies (40 atoms, 54 k-points, bands at 4 k-points): 43 s on 4 vCPUs (AMD EPYC 7R13).", "Our DFT code, r²SCAN DFPT Γ-point phonons, permittivity and Born charges with their ground state (40 atoms, 24 k-points, further k-points of its own for the field's response): 2.1 min on 16 vCPUs (AMD EPYC).", "pydefect, finite-size charge corrections, 39 runs: 1 to 4 s each on 4 vCPUs, summing to 88 s.", "Its runs, timed or not, include those on the perfect crystal, and the semilocal search for the defect's structures."]}}